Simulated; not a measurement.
{"material": "Au₅Sn with Ni on 8 of 20 Au sites and Sb on 2 of 4 Sn sites", "family": "alloyed compounds of solder joints and wire bonds", "design": {"compound": "Au5Sn", "pad_additive": "Ni", "pad_percent": 40, "solder_additive": "Sb", "solder_percent": 50}, "formula": "Au6Ni4SnSb", "started_from": "a measured structure of the plain compound (Osada et al., Transactions of the Japan Institute of Metals, 1974; Crystallography Open Database 1510571)", "space_group_of_that_start": "R32", "method": "r²SCAN, at 0 K, with the cell and atoms relaxed and without spin–orbit coupling", "check_against_measurements": {"summary": "For plain compounds the change of volume passed its check against diffraction, where differences between two missed by 1.6 percentage points (root mean square, 106 crystals), or 2.1 for those of Fe and Co (19). So did an additive's effect on it in alloys without Fe or Co, missing by 0.8 in 10 series. The heat was compared with calorimetry on 52 crystals, and on 11 additions, whose effects it missed by 3.7 kJ for each mole of atoms, against a bar of 2.5, and the energy above rivals is unchecked.", "properties": {"change of volume": {"bar": "missed, with an error in an additive's effect of 1.01 percentage points in alloys with Fe or Co, the only ones that missed, against a bar of 1 and 1.7 for predicting no change", "least_change_taken_as_resolved": "2.2 percentage points"}, "heat of reaction": {"bar": "missed, with an error in a change of 11 kJ for each mole of atoms, against a bar of 8 and 27 for predicting no change", "least_change_taken_as_resolved": "11.1 kJ/mol of atoms"}}}, "warnings": "The compound is in the lowest of the ordered structures that were tried, which isn't always the one that is known, and it may form only when hot or under pressure. Most measured compounds of Cu, Ni, Fe and Co give out more heat than is calculated, so a positive heat needn't mean that one doesn't form. The rivals are the elements and a list of binary compounds, calculated in the same way, with no solid solutions or ternary compounds. Phonons aren't tested.", "volume_change_on_forming_from_the_solid_elements_percent": -7.11, "heat_of_formation_kJ_per_mole_of_atoms": 2.69, "energy_above_its_rivals_kJ_per_mole_of_atoms": 12.13, "rivals_lowest_mixture_by_shares_of_the_atoms": {"Au": 0.5, "Ni": 0.125, "Ni3Sn2": 0.208, "NiSb": 0.167}, "largest_move_of_an_atom_on_relaxing_angstrom": 1.32, "largest_strain_of_the_cells_shape_percent": 6.5, "passes_the_test_of_stability": false, "test_of_stability": "On relaxing, no atom moves by over 0.6 Å and the cell's shape strains by at most 12%. The crystal also lies at most 5 kJ for each mole of atoms above its rivals, or, if the compound without additives already lies above its own rivals, at most 5 kJ more than that.", "volume_cubic_angstrom_per_atom": 15.981, "density_g_per_cm3": 14.348, "structure_before_relaxing": {"cell_angstrom": [[7.302, 0.0, 0.0], [0.7048, 7.2679, 0.0], [3.2986, 2.9941, 7.2397]], "symbols": ["Au", "Au", "Au", "Au", "Au", "Sn", "Ni", "Ni", "Ni", "Au", "Au", "Sb", "Au", "Au", "Au", "Ni", "Au", "Sn", "Ni", "Ni", "Ni", "Au", "Ni", "Sb"], "fractional_positions": [[0.25395, 0.25395, 0.8307], [0.24605, 0.24605, 0.1693], [0.58685, 0.41315, 0.5], [0.33157, 0.66842, 0.66315], [0.58158, 0.41842, 0.83685], [0.75, 0.75, 0.5], [0.75395, 0.75395, 0.8307], [0.74605, 0.74605, 0.1693], [0.08685, 0.91315, 0.5], [0.83158, 0.16842, 0.66315], [0.08157, 0.91842, 0.83685], [0.25, 0.25, 0.5], [0.50395, 0.00395, 0.3307], [0.49605, 0.99605, 0.6693], [0.83685, 0.16315, -0.0], [0.58157, 0.41842, 0.16315], [0.83158, 0.16843, 0.33685], [0.0, 0.5, -0.0], [0.00395, 0.50395, 0.3307], [0.99605, 0.49605, 0.6693], [0.33685, 0.66315, -0.0], [0.08158, 0.91842, 0.16315], [0.33158, 0.66843, 0.33685], [0.5, 0.0, -0.0]]}, "structure_after_relaxing": {"cell_angstrom": [[7.0914, 0.2192, -0.139], [0.9108, 7.3733, -0.2676], [3.1486, 2.8724, 7.2076]], "symbols": ["Au", "Au", "Au", "Au", "Au", "Sn", "Ni", "Ni", "Ni", "Au", "Au", "Sb", "Au", "Au", "Au", "Ni", "Au", "Sn", "Ni", "Ni", "Ni", "Au", "Ni", "Sb"], "fractional_positions": [[0.327, 0.26088, 0.79829], [0.29232, 0.27137, 0.14021], [0.5947, 0.51191, 0.45755], [0.24309, 0.67976, 0.66816], [0.58126, 0.50377, 0.82868], [0.86751, 0.73564, 0.47978], [0.84007, 0.76758, 0.78568], [0.83443, 0.75281, 0.15201], [0.08951, 1.0036, 0.47911], [0.77736, 0.18298, 0.67538], [0.07899, 0.96954, 0.82634], [0.27059, 0.28243, 0.47588], [0.49234, -0.06688, 0.34207], [0.51025, 0.91722, 0.69173], [0.76271, 0.16864, 0.02023], [0.5674, 0.45073, 0.17214], [0.78804, 0.17034, 0.34641], [-0.03211, 0.47642, 0.0145], [-0.00834, 0.4519, 0.34623], [0.99046, 0.43311, 0.69959], [0.23537, 0.65481, 0.04532], [0.11325, 0.96423, 0.14905], [0.25549, 0.64643, 0.35725], [0.52837, -0.18919, 0.04836]]}, "additives_sites": "One ordered arrangement, the lowest that the learned potential PET-MAD found on relaxing candidates. It also gave the starting volume.", "run_times": ["search of arrangements with the learned potential PET-MAD (24 atoms): 239 s on 16 vCPUs (AMD EPYC).", "r²SCAN relaxation of the cell (24 atoms): 5,066 s on 16 vCPUs (Intel Xeon).", "r²SCAN relaxation of the cell, 2 runs (24 atoms): 4,640 to 4,885 s each on 60 vCPUs (Intel Xeon).", "r²SCAN bands in the DFT code (24 atoms): 97 s on 60 vCPUs (Intel Xeon)."]}